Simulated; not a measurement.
{"formula": "AgTeO3", "space_group": "P2_1/m", "property": "lattice thermal conductivity", "of": {"temperature_K": 600}, "method": {"name": "the phonons' Boltzmann equation with three-phonon, four-phonon and isotope scattering, and wave-like tunnelling between branches, on forces from r²SCAN", "program": "The DFT code, phono3py 4.13 and FourPhonon 1.3, with our own scripts for the force constants", "known_error": "In our tests near 300 K, some in PBEsol, crystals that were too anharmonic for this method or had imaginary modes came out at 0.3 to 4 times the measured value."}, "notes": ["The crystal is taken as perfectly ordered, and any mixing of its elements on one kind of site, as in a solid solution, would usually lower the conductivity, and greatly if their masses differ widely.", "An element's sites are numbered in the order in which the structure lists them.", "Wavevectors q are in the reciprocal axes of the conventional cell.", "The values leave out spin–orbit coupling.", "The remaining notes are on the crystal's structure and ground state.", "r²SCAN puts Cu's and Ag's filled d levels too high, so such a compound's gap is typically 0.8 to 1.5 eV too narrow, and can close."], "caution": "Some of these results are doubtful; see the notes after them.", "structure": {"cell": {"a": 5.484, "b": 7.414, "c": 6.94, "beta": 101.42}, "sites": [["Ag", "2a", 0, 0, 0], ["Ag", "2e", 0.4301, 0.25, 0.1775], ["Te", "2c", 0, 0, 0.5], ["Te", "2e", 0.5171, 0.25, 0.6816], ["O", "2e", 0.6614, 0.25, 0.9448], ["O", "2e", 0.9021, 0.25, 0.4367], ["O", "4f", 0.2271, 0.0108, 0.3253], ["O", "4f", 0.2626, 0.0639, 0.7224]], "relaxed_in": "r²SCAN", "starting_structure": "a calculated one from the Materials Project"}, "values": {"conductivity_W_per_m_K": null}, "ground_state": {"method": "r²SCAN", "program": "dft", "energy_above_hull_meV_per_atom": 0, "magnetic_order": "none"}, "notes_on_the_results": {"notes": ["The conductivity isn't settled, since at 600 K the calculated widths of its phonons are on average 27.6% of their frequencies, counting none as over 100%, and we trust this perturbation theory only up to 8%. Without four-phonon scattering, whose calculated rates are unsure once they are so high, the mean width would be 17.0%. The fitted force constants give no imaginary phonon.", "The solution itself came to 0.77 W/(m K), as a mean over directions. That and the figures below may be far off, and count as no values. In our tests, crystals that were too anharmonic mostly came out at 0.4 to 0.9 times their measured conductivities, but CuI at 4 times. The force constants were fitted to the forces in 70 randomly displaced supercells, with Born charges found by perturbation theory with r²SCAN.", "By direction, the solution came to 0.71 W/(m K) along a, 1.08 along b and 0.54 along c, and its principal values are 0.53, 0.71 and 1.08. The lowest lies 4° from the normal to a and b.", "The heat capacity is 2.81 MJ/(m³ K). In displacements as large as classical thermal motion's, the cubic forces are 22% of the harmonic ones. The strongest bonds set that figure, which says little of a loosely held atom. Over all the modes, most of which carry little heat, the phonons' widths are on average 27.6% of their frequencies, and would be 17.0% without four-phonon scattering. Four-phonon collisions make 24% of the scattering of those that carry the heat.", "Half of the heat is carried by phonons below 307 cm⁻¹, and nine tenths below 650, in a spectrum that reaches 764. Half is carried by free paths of over 0.31 nm, in modes that hold 12% of the heat capacity. Half is carried by phonons that are faster than 1.7 km/s, and half by those that live longer than 0.19 ps. These medians follow whichever modes still carry the heat, so more scattering can raise them. Those figures are of the mean over directions. In the worst one, half of the heat is carried by modes that hold 3.9% of the heat capacity, and the carriers' velocities have a median component that way of 0.91 km/s, and their lifetimes a median of 0.19 ps. In the best, those are 7.0%, 1.7 km/s and 0.18 ps.", "By frequency, in steps of 100 cm⁻¹ from zero, the shares of the heat are 11, 24, 14, 18, 9, 6, 12 and 6%. By branch, counted from the lowest at each wavevector, the first 6 carry 0, 1, 2, 1, 1 and 0%, and the other 54 together 95%.", "These are the 8 modes with the largest shares of the heat on this mesh of 315 wavevectors, each with its number of equivalent wavevectors, its frequency, speed and lifetime, and their joint share: branch 5 at q = (0, 0, 1/7), ×2, 31 cm⁻¹, 4.3 km/s, 0.64 ps, 0.9%; branch 44 at q = (1/9, 0, −1/7), ×2, 430 cm⁻¹, 5.6 km/s, 0.24 ps, 0.4%; branch 2 at q = (0, 1/5, 0), ×2, 18 cm⁻¹, 1.5 km/s, 1.3 ps, 0.3%; branch 3 at q = (0, 1/5, 1/7), ×4, 28 cm⁻¹, 2.2 km/s, 0.36 ps, 0.3%; branch 43 at q = (1/9, 1/5, −1/7), ×4, 404 cm⁻¹, 3.5 km/s, 0.21 ps, 0.3%; branch 44 at q = (1/9, 1/5, 0), ×4, 420 cm⁻¹, 3.6 km/s, 0.19 ps, 0.2%; branch 5 at q = (1/9, 0, −1/7), ×2, 38 cm⁻¹, 4.0 km/s, 0.19 ps, 0.2%; branch 41 at q = (4/9, 2/5, 2/7), ×4, 375 cm⁻¹, 3.0 km/s, 0.24 ps, 0.2%. The modes nearest Γ also stand for the longer waves that the mesh misses, so their shares, and those of the lowest frequencies, depend on the mesh. The four-phonon rates are sampled at random, so the lifetime and share of a mode that is scattered mostly that way can be far off.", "It would be 11% higher without four-phonon scattering, the same with one isotope of each element, and the same by relaxation times. Tunnelling between modes gives 74% of it, or 0.57 W/(m K), which is left out of the shares of the heat above. In grains of 100 nm, whose walls scatter every phonon, it is 0.77 W/(m K), or 100% as much. Of the heat in those grains, tunnelling aside, half is carried below 307 cm⁻¹ and nine tenths below 650, and the lowest three branches carry 3%. With the bulk crystal's tunnelling, the conductivity within such a grain is 0.71 W/(m K) along a, 1.08 along b and 0.54 along c. Tunnelling isn't calculated again for the mean values without four-phonon scattering, with one isotope of each element and in grains, but is held at 0.57 W/(m K).", "By the fitted force constants, the lowest optical mode at Γ is 15 cm⁻¹, with 88% of its kinetic energy on Ag (78% on Ag1); and the lowest mode of the waves that double the cell, at q = (1/2, 0, 0), is 13 cm⁻¹, with 96% of its kinetic energy on Ag (79% on Ag1 and 18% on Ag2). Under 40 cm⁻¹ the fit can be off by tens of cm⁻¹, and can hide a weak instability.", "At 600 K its phonons are strongly damped. Heat then also shifts their frequencies, which is left out, and can change the value by a third or more.", "In its harmonic spectrum, by frozen waves, a mode at Γ or on the zone's boundary is too soft, beside the calculation's noise, to be sure of its frequency or that it's real."]}, "run_times": {"this_property": ["Drawing of randomly displaced supercells: 2 s on 4 vCPUs (Intel Xeon).", "r²SCAN single point, 74 runs: from 11 s (60 atoms, 2×2×2 k-mesh) to 72 s (100 atoms, 18 k-points) on 16 vCPUs (AMD EPYC), summing to 34 min.", "r²SCAN DFPT permittivity and Born charges with their ground state (20 atoms, 60 k-points, further k-points of its own for the field's response): 48 s on 16 vCPUs (AMD EPYC).", "phono3py and FourPhonon, phonon Boltzmann transport with three-phonon scattering and randomly sampled four-phonon processes, after a fit of force constants to given forces (20 atoms, 315 three-phonon q-points): 4.8 min on 16 vCPUs (AMD EPYC).", "Together these used 11 vCPU-hours."]}}